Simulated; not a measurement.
{"material": "amorphous SiO₂/largely crystalline HfO₂ with an oxide layer of Hg, at 10.9×10¹⁴ cations/cm²", "family": "thinner and thicker dipole layers between amorphous silica and largely crystalline hafnia", "design": {"dopant": "Hg", "codopant": null, "share": 50, "cations": 12}, "added_cations_1e14_per_cm2": {"Hg": 10.88}, "method": "Learned potentials made this structure. NEP89 quenched the two films, and PET-MAD relaxed them, and then, with every mass set to 25 u, melted the middle of the stack at 5000 K, held it at 3200 K for 4.5 ps, cooled it to 1400 K in 9 ps and then to 100 K, and relaxed it. r²SCAN at 500 eV (PAW, Γ point, dipole correction) then relaxed it for up to 12 steps, towards 0.12 eV/Å. Atoms tagged 0 stayed where the potentials put them, and those tagged 2 moved as one body. The undoped stacks' and crystalline oxides' values were calculated beforehand in the DFT code, with the same PAW files. A threshold shift is the vacuum step of a blank, which is the same stack with a layer of HfO₂, less this stack's. The blank's layer has as many cations as this one. What HSE06 adds to the blank is taken from a blank with eight. No cell was tested for whether bonds still join the silica to the hafnia.", "check_against_measurements": "At this dose the method failed its check. With La, Al and Y, mean shifts from the blank were 0.37 V off, where predicting no shift gives 0.29, though the three came out in the measured order. From the stack with no layer, which wasn't the check's zero, they were 0.20 V off. The measured values were interpolated or scaled from other doses, and the other elements and quantities are unchecked at this one. No measured shift was compared for Hg.", "limits": "There is no silicon channel, gate metal or fixed charge, and the layer was put at the interface by hand. The potentials have no explicit long-range electrostatics. PET-MAD's energies favour large dipoles more than r²SCAN's do, so it probably exaggerates differences between layers. The slab's free faces can set its gap. The melt's height is fixed by an assumed volume for each oxide, which the added thickness mostly repeats.", "note": "This is one small glass. Its step scatters from glass to glass by 0.6 to 1.2 V, depending on the layer, so only the mean of many is a prediction. A state's shares are as the DFT code divides it among the atoms, and another division would give other shares.", "zero_of_the_shifts": "The blank only adds HfO₂ to HfO₂, which should shift nothing, yet its vacuum step lies 0.41 ± 0.05 V from that of the stack with no layer, for an unknown cause. So the zero of these shifts is unsure by about that much, and those from the blank were mostly more negative than the measured ones.", "r2SCAN": {"vacuum_step_hafnia_less_silica_eV": -0.1, "slab_gap_eV": 0.828, "highest_filled_state_shares": {"O": 0.8, "Si": 0.0, "Hf": 0.04, "Hg": 0.16}, "lowest_empty_state_shares": {"O": 0.56, "Si": 0.01, "Hf": 0.01, "Hg": 0.42}, "threshold_shift_V": -0.969, "largest_force_left_eV_per_angstrom": 0.431, "dopants": {"Hg": {"effective_coordination_number": 2.6, "oxygen_bond_angstrom": 2.177, "share_of_its_oxygens_on_Si": 0.33, "share_of_its_oxygens_on_Hf": 0.52}}, "Si_O_Si_bridges": 45, "oxygens_on_one_Si": 6, "O_O_bonds": 1}, "HSE06_on_that_structure": {"vacuum_step_hafnia_less_silica_eV": -0.084, "slab_gap_eV": 1.653}, "structure_from_the_learned_potentials": {"cell_angstrom": [10.5, 10.5, 30.0], "elements": "O O Si O Si O Si O O O O Si O Si O O Si O O O O O O Si O O O O Si O O O Si Si Si O O Si O O Si O Si O O Si Si O O Si O Si Si O Si Si O O O O O O O O O O O Si O O Si Si O O Hf Hf O O O Hf Hf O O O O Hf Hf O Hf O Hf Hf O O O O O O O Hf Hf O O O O O O O O O Hf Hf O O O Hf Hf O O Hf O Hf O O O O Hf O Hf Hf O Hf Hf O O O O O Hf O Hf O O O O O O Hg Hg Hg Hg Hg Hg Hg Hg Hg Hg O Hg O O O O O O Hg O O", "tags": "000011001110110101010000001100001000010110110011101011110100011001001010111221221112122122212111212211112111122112121222212221112221122212121221111111111111111111111111", "positions_angstrom": [[2.664, 7.051, 7.282], [5.564, 3.476, 7.753], [6.219, 0.589, 6.783], [2.446, 10.055, 8.693], [5.558, 2.739, 11.133], [8.508, 1.606, 10.131], [6.163, 3.412, 6.252], [1.375, 8.033, 5.249], [4.622, 4.246, 15.955], [7.235, 7.168, 10.115], [7.703, 9.03, 12.058], [8.824, 4.387, 7.071], [3.047, 7.375, 12.127], [6.826, 8.628, 10.76], [7.292, 1.156, 7.895], [0.748, 5.395, 10.981], [5.41, 6.345, 5.759], [4.044, 6.962, 9.683], [6.736, 7.254, 5.45], [0.256, 9.856, 10.115], [0.376, 8.959, 7.5], [8.032, 5.595, 7.75], [9.531, 3.603, 8.311], [0.558, 3.048, 8.333], [3.46, 4.846, 8.331], [6.916, 9.828, 6.048], [4.777, 2.362, 12.479], [0.124, 7.832, 11.76], [0.179, 8.973, 5.902], [4.008, 6.889, 5.065], [3.392, 2.081, 8.353], [5.607, 4.732, 5.435], [0.688, 3.801, 11.262], [7.649, 8.38, 6.241], [3.836, 6.4, 8.209], [9.908, 4.815, 5.93], [5.872, 1.86, 5.786], [0.46, 9.44, 11.703], [5.21, 6.528, 7.358], [1.465, 7.678, 9.556], [8.354, 2.434, 11.528], [7.77, 8.082, 7.851], [4.396, 7.125, 11.268], [9.628, 6.729, 9.447], [9.162, 8.438, 5.603], [3.307, 0.58, 7.731], [8.161, 6.849, 8.799], [1.933, 9.901, 12.226], [9.677, 3.339, 11.745], [0.934, 4.253, 5.824], [1.757, 3.408, 12.398], [4.21, 3.451, 8.617], [7.221, 0.865, 9.481], [5.308, 8.506, 11.265], [1.134, 9.146, 8.921], [8.316, 10.221, 12.973], [0.987, 2.714, 5.203], [7.154, 9.775, 9.69], [1.383, 4.032, 7.354], [1.86, 5.415, 5.191], [4.829, 0.07, 7.479], [1.046, 3.022, 9.861], [5.888, 1.412, 10.232], [2.594, 0.757, 6.276], [7.766, 3.491, 6.271], [7.04, 3.413, 11.44], [0.278, 0.039, 5.395], [2.464, 6.873, 5.662], [5.218, 5.901, 11.919], [0.528, 1.597, 7.584], [0.385, 6.871, 10.464], [1.073, 1.298, 6.055], [10.142, 8.514, 19.243], [7.361, 9.371, 19.764], [8.819, 5.146, 20.716], [2.446, 8.733, 24.514], [0.976, 8.736, 23.121], [4.545, 9.095, 18.935], [8.946, 8.744, 22.914], [2.448, 1.731, 24.514], [5.931, 0.082, 19.192], [7.524, 4.602, 18.946], [9.826, 2.46, 19.051], [1.3, 10.484, 24.935], [2.332, 10.301, 20.991], [2.447, 5.229, 24.512], [10.364, 3.482, 23.399], [2.408, 3.474, 20.872], [7.7, 5.234, 24.498], [3.745, 6.982, 24.884], [5.11, 6.983, 23.408], [1.048, 3.517, 19.309], [3.744, 10.482, 24.889], [3.29, 1.52, 14.86], [10.229, 3.535, 21.282], [0.018, 0.764, 17.017], [8.947, 1.733, 22.916], [3.395, 9.166, 15.687], [0.979, 5.232, 23.115], [5.108, 10.483, 23.411], [3.579, 5.256, 20.824], [6.287, 0.288, 17.237], [9.707, 0.045, 21.2], [2.288, 7.02, 21.172], [3.692, 8.737, 22.928], [2.51, 6.524, 16.67], [7.824, 9.894, 14.47], [4.894, 3.563, 21.377], [4.891, 10.443, 21.214], [6.222, 8.734, 23.115], [5.111, 3.482, 23.408], [3.496, 8.125, 17.356], [2.299, 5.427, 19.203], [6.224, 1.731, 23.122], [7.713, 6.852, 20.525], [10.365, 6.983, 23.397], [3.524, 8.722, 20.759], [8.997, 6.986, 24.866], [6.554, 10.481, 24.933], [7.699, 8.734, 24.5], [8.95, 5.235, 22.913], [3.577, 4.985, 17.404], [1.3, 3.483, 24.935], [8.995, 10.486, 24.877], [3.696, 1.73, 22.928], [1.843, 3.743, 17.338], [8.841, 8.649, 20.767], [7.275, 1.598, 19.667], [7.702, 1.732, 24.504], [10.362, 10.486, 23.401], [3.744, 3.479, 24.884], [6.117, 3.304, 19.843], [8.944, 1.925, 20.754], [6.224, 5.234, 23.114], [6.555, 3.487, 24.929], [1.302, 6.98, 24.93], [4.802, 6.955, 21.204], [8.995, 3.485, 24.869], [0.931, 6.925, 19.708], [3.696, 5.229, 22.928], [3.304, 1.57, 20.779], [0.978, 1.734, 23.119], [6.556, 6.985, 24.928], [9.93, 10.167, 12.723], [7.633, 3.548, 21.225], [8.602, 2.807, 15.45], [2.23, 8.31, 18.912], [6.286, 6.899, 19.053], [9.196, 5.632, 14.274], [1.672, 1.218, 15.982], [0.715, 10.397, 19.086], [4.846, 0.853, 16.006], [8.242, 3.65, 17.302], [2.12, 1.413, 12.418], [7.062, 5.976, 12.849], [0.581, 4.88, 15.956], [3.236, 8.303, 13.882], [1.918, 1.647, 19.216], [9.057, 0.107, 15.851], [10.241, 5.28, 19.229], [10.091, 6.911, 21.301], [7.864, 3.43, 14.513], [4.717, 1.816, 19.319], [4.707, 4.655, 19.116], [7.969, 1.275, 12.609], [4.745, 3.489, 14.139], [4.927, 6.75, 17.523], [4.6, 3.602, 10.176]]}, "structure_after_r2SCAN": {"cell_angstrom": [10.5, 10.5, 30.0], "elements": "O O Si O Si O Si O O O O Si O Si O O Si O O O O O O Si O O O O Si O O O Si Si Si O O Si O O Si O Si O O Si Si O O Si O Si Si O Si Si O O O O O O O O O O O Si O O Si Si O O Hf Hf O O O Hf Hf O O O O Hf Hf O Hf O Hf Hf O O O O O O O Hf Hf O O O O O O O O O Hf Hf O O O Hf Hf O O Hf O Hf O O O O Hf O Hf Hf O Hf Hf O O O O O Hf O Hf O O O O O O Hg Hg Hg Hg Hg Hg Hg Hg Hg Hg O Hg O O O O O O Hg O O", "tags": "000011001110110101010000001100001000010110110011101011110100011001001010111221221112122122212111212211112111122112121222212221112221122212121221111111111111111111111111", "positions_angstrom": [[2.664, 7.051, 7.282], [5.564, 3.476, 7.753], [6.219, 0.589, 6.783], [2.446, 10.055, 8.693], [5.526, 2.689, 11.122], [8.466, 1.484, 10.183], [6.163, 3.412, 6.252], [1.375, 8.033, 5.249], [4.307, 4.845, 15.51], [7.237, 7.124, 10.101], [7.825, 9.006, 11.949], [8.824, 4.387, 7.071], [3.111, 7.238, 12.159], [6.837, 8.579, 10.744], [7.292, 1.156, 7.895], [0.675, 5.37, 10.982], [5.41, 6.345, 5.759], [4.082, 6.954, 9.687], [6.736, 7.254, 5.45], [0.232, 9.828, 10.092], [0.376, 8.959, 7.5], [8.032, 5.595, 7.75], [9.531, 3.603, 8.311], [0.558, 3.048, 8.333], [3.46, 4.846, 8.331], [6.916, 9.828, 6.048], [4.715, 2.335, 12.459], [0.154, 7.817, 11.761], [0.179, 8.973, 5.902], [4.008, 6.889, 5.065], [3.392, 2.081, 8.353], [5.607, 4.732, 5.435], [0.672, 3.767, 11.261], [7.649, 8.38, 6.241], [3.836, 6.4, 8.209], [9.908, 4.815, 5.93], [5.872, 1.86, 5.786], [0.501, 9.44, 11.669], [5.21, 6.528, 7.358], [1.486, 7.67, 9.563], [8.351, 2.354, 11.558], [7.77, 8.082, 7.851], [4.444, 7.058, 11.277], [9.64, 6.76, 9.425], [9.162, 8.438, 5.603], [3.307, 0.58, 7.731], [8.166, 6.845, 8.786], [1.988, 9.887, 12.116], [9.675, 3.256, 11.72], [0.934, 4.253, 5.824], [1.763, 3.415, 12.381], [4.21, 3.451, 8.617], [7.174, 0.812, 9.472], [5.36, 8.429, 11.359], [1.14, 9.136, 8.911], [8.38, 10.15, 12.954], [0.987, 2.714, 5.203], [7.025, 9.725, 9.64], [1.383, 4.032, 7.354], [1.86, 5.415, 5.191], [4.829, 0.07, 7.479], [1.056, 3.016, 9.854], [5.842, 1.375, 10.213], [2.594, 0.757, 6.276], [7.766, 3.491, 6.271], [7.024, 3.317, 11.464], [0.278, 0.039, 5.395], [2.464, 6.873, 5.662], [5.321, 5.818, 11.857], [0.528, 1.597, 7.584], [0.392, 6.852, 10.445], [1.073, 1.298, 6.055], [9.986, 9.051, 18.874], [7.218, 9.889, 19.406], [8.672, 5.693, 20.37], [2.314, 9.282, 24.161], [0.843, 9.285, 22.767], [4.399, 9.628, 18.57], [8.814, 9.293, 22.56], [2.316, 2.28, 24.16], [5.787, 0.605, 18.885], [7.364, 5.111, 18.536], [9.613, 3.097, 18.724], [1.168, 11.033, 24.581], [2.209, 10.864, 20.644], [2.315, 5.778, 24.158], [10.232, 4.031, 23.045], [2.273, 4.025, 20.551], [7.568, 5.784, 24.145], [3.613, 7.531, 24.53], [4.978, 7.533, 23.055], [0.88, 4.074, 19.04], [3.612, 11.031, 24.536], [2.959, 1.984, 14.764], [10.103, 4.092, 20.92], [-0.478, 1.53, 16.78], [8.815, 2.283, 22.563], [3.324, 9.654, 15.341], [0.846, 5.781, 22.762], [4.976, 11.032, 23.057], [3.451, 5.803, 20.485], [6.158, 0.795, 16.883], [9.558, 0.59, 20.824], [2.144, 7.563, 20.815], [3.56, 9.286, 22.575], [2.276, 7.079, 16.336], [7.884, 9.683, 14.406], [4.764, 4.108, 21.008], [4.772, 10.991, 20.844], [6.09, 9.284, 22.761], [4.979, 4.032, 23.054], [3.341, 8.672, 17.049], [2.146, 5.953, 18.852], [6.092, 2.281, 22.768], [7.586, 7.382, 20.119], [10.233, 7.533, 23.043], [3.372, 9.267, 20.432], [8.865, 7.536, 24.513], [6.422, 11.03, 24.579], [7.567, 9.284, 24.146], [8.818, 5.784, 22.56], [3.391, 5.517, 17.079], [1.168, 4.033, 24.581], [8.863, 11.035, 24.523], [3.564, 2.279, 22.574], [1.584, 4.304, 16.961], [8.7, 9.185, 20.419], [7.12, 2.114, 19.346], [7.57, 2.281, 24.15], [10.23, 11.035, 23.048], [3.612, 4.028, 24.53], [5.976, 3.832, 19.467], [8.777, 2.469, 20.422], [6.092, 5.784, 22.76], [6.423, 4.036, 24.576], [1.17, 7.53, 24.576], [4.669, 7.493, 20.821], [8.863, 4.034, 24.516], [0.779, 7.477, 19.365], [3.564, 5.778, 22.574], [3.174, 2.133, 20.436], [0.846, 2.284, 22.766], [6.424, 7.534, 24.574], [9.998, 10.132, 12.733], [7.487, 4.107, 20.855], [8.967, 3.807, 15.017], [2.067, 8.867, 18.577], [6.134, 7.42, 18.673], [9.352, 6.853, 13.986], [1.251, 1.822, 15.796], [0.563, 10.945, 18.771], [4.581, 1.355, 15.827], [8.354, 4.228, 16.987], [2.164, 1.403, 12.436], [6.999, 5.563, 12.993], [0.452, 5.604, 15.726], [3.283, 8.437, 13.76], [1.743, 2.221, 18.864], [8.758, 0.351, 15.786], [10.081, 5.854, 18.845], [9.944, 7.458, 20.941], [7.949, 3.9, 14.128], [4.564, 2.35, 18.948], [4.544, 5.161, 18.732], [8.015, 1.222, 12.689], [4.417, 3.776, 13.87], [4.715, 7.251, 17.167], [4.613, 3.604, 10.172]]}, "run_times": ["melt and quench of 2 cells with the learned potential PET-MAD, 64 runs (168 atoms): 2,185 to 7,542 s each on 4 vCPUs (AMD EPYC, Intel Xeon).", "r²SCAN relaxation, 117 runs (168 atoms): 182 to 1,627 s each on 16 vCPUs (AMD EPYC, Intel Xeon).", "HSE06 single point, 3 runs (168 atoms): 560 to 1,955 s each on 16 vCPUs (AMD EPYC, Intel Xeon)."]}